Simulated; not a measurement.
{"material": "amorphous Hf₀.₈Mg₀.₂O₁.₈ on monolayer MoS₂", "family": "amorphous insulators on monolayer channels", "design": {"channel": "MoS2", "host": "Hf", "guest": "Mg", "share": 0.2, "nitrogen": 0}, "what": "band alignment of amorphous Hf₀.₈Mg₀.₂O₁.₈ and monolayer MoS₂, as the mean of 16 stacks", "method": "A stack is periodic, with one perfect trigonal prismatic sheet of 12 formula units between the two faces of a film of the insulator. The film was melted and quenched alone by the learned potential PET-MAD, with every mass set to 25 u, and four hydrogens on each face, which extra anions balance (two H₂O in an oxide). Restraints kept it within 21 Å, the anions apart, and each hydrogen on an anion near its face. That potential, with D3's dispersion, laid the sheet on the film and set the stack's height. Then r²SCAN+rVV10 relaxed its atoms for up to about eight steps at Γ, and r²SCAN at one other k-point lined up the sheet and the film's middle by the potentials at their atoms. The insulator's edges are medians over 6 cells of the glass alone, which PET-MAD quenched and r²SCAN relaxed. They are from PBE0 with 1/ε∞ of exact exchange, in one snapshot of PET-MAD's zero-point and 300 K vibrations. The sheet is cut from the 2H crystal, as r²SCAN+rVV10 relaxes that. Its edges are the free sheet's in HSE06, each moved as spin–orbit coupling moves r²SCAN's. The code is our DFT code, but for the crystal, the spin–orbit shifts and the glass's ε∞, which are VASP's. The optical permittivity is from r²SCAN in VASP.", "check_against_measurements": {"summary": "This method failed its check, against 20 barriers for holes by photoemission on MoS₂ and WS₂ of one or more layers. A change of insulator was 1.31 eV off (root mean square), where 0.5 was allowed and predicting no change gives 1.28. The values were 1.0 eV off, and the worst, one each of TiO₂ and ZnO, 2.5 eV. Three changes of channel on silica were 0.95 eV off, against 0.57. Six conduction edges by internal photoemission were from 0.4 eV too low to 1.4 eV too high. These figures are from before hydrogen was tethered to the anions in the melt. The channel's gap, which the barrier for electrons subtracts, is unchecked, as are the density, the permittivity and the bonds.", "properties": {}}, "caveats": ["The barriers rest on the dipoles of the film's faces, which the potential and the assumed amount of hydrogen set, and the standard errors leave that out. The potential feels no long-range field, and nothing keeps a film unpolarised. So a stack's barriers are for the film's middle, between faces whose own can differ by 2 eV. An insulator that is grown on a sheet may meet it quite differently, and its screening of the sheet's gap isn't included.", "A stack has a gap if r²SCAN gives it over 0.3 eV at its one k-point. The others are averaged in, and the mean is unsound if they are the majority.", "By our own rule, a cell is partly crystallised if its cations' strongest Bragg peak is over half a perfect crystal's. Glassy ones have 0.15 to 0.4 of it, and some lie between.", "The hybrid's gaps of these glasses can miss those of real films by about 2 eV either way. Silica's is 9.9 eV against a measured 8.9 (Afanas'ev and Stesmans, 2000).", "The quick quench leaves defects in some films, such as molecules of water, or silicon with under four anions."], "against_photoemission": "This very pair wasn't compared. In the check's HfO₂ on multilayer MoS₂, the barrier for holes is 0.19 eV above the median of 2 series of measurements (whose values span 0.2 eV). This design may miss by another amount.", "percent_of_stacks_with_a_gap": 100.0, "channel_gap_ev": 2.088, "values": {"electron_barrier_ev": 2.757, "hole_barrier_ev": 1.343, "insulator_gap_ev": 6.188, "density_g_cm3": 8.253, "optical_permittivity": 3.931}, "standard_errors_of_sampling": {"electron_barrier_ev": 0.085, "hole_barrier_ev": 0.076, "insulator_gap_ev": 0.118, "density_g_cm3": 0.106, "optical_permittivity": 0.052}, "standard_deviation_between_stacks_ev": 0.199, "with_the_glass_edges_from": {"r2scan": {"electron_barrier_ev": 2.144, "hole_barrier_ev": 0.374}, "hse06": {"electron_barrier_ev": 2.499, "hole_barrier_ev": 1.087}, "dielectric_dependent_pbe0_at_rest": {"electron_barrier_ev": 2.86, "hole_barrier_ev": 1.529}}, "partly_crystallised_but_counted_with_the_rest": {"stacks": "1 of 16", "cells_of_the_glass": "1 of 6"}, "estimate_for_four_sheets": {"how": "No such stack was calculated. Four free sheets' edges are placed by the potentials at their outermost sheet's atoms, in the monolayer's line-up. They are from a 6×6 k-mesh, which can widen the gap by about 0.1 eV.", "electron_barrier_ev": 2.765, "hole_barrier_ev": 1.883, "channel_gap_ev": 1.541}, "definitions": "The barrier for holes is the channel's valence edge less the insulator's, and that for electrons is the insulator's conduction edge less the channel's. By our own rule, the glass's valence edge passes over one filled level for every 20 anions, which in oxides usually puts it 0.2 to 0.7 eV under the highest, and with nitrogen can put it further. Its conduction edge passes over up to as many empty levels that are spread over fewer than ten atoms.", "run_times": ["r²SCAN and HSE06 on the channel in our DFT code, 2 runs (3 to 12 atoms): 8 to 30 s each on 16 vCPUs (AMD EPYC, Intel Xeon).", "melt, quench and vibrations of the glass with PET-MAD, 6 runs (98 atoms): 1,162 to 2,651 s each on 4 vCPUs (AMD EPYC, Intel Xeon).", "r²SCAN relaxation of the glass in our DFT code, 6 runs (98 atoms): 187 to 298 s each on 16 vCPUs (AMD EPYC).", "levels of the glass in our DFT code, once with HSE06 and twice with dielectric-dependent PBE0, 6 runs (98 atoms): 358 to 426 s each on 16 vCPUs (AMD EPYC).", "melt and quench of the film with PET-MAD, 16 runs (124 atoms): 1,850 to 2,844 s each on 4 vCPUs (AMD EPYC).", "relaxation of the sheet on the film with PET-MAD and D3, 16 runs (160 atoms): 450 to 684 s each on 4 vCPUs (AMD EPYC).", "r²SCAN+rVV10 relaxation of the stack in our DFT code, 16 runs (160 atoms): 81 to 270 s each on 16 vCPUs (AMD EPYC, Intel Xeon)."]}